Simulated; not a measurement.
{"formula": "Y2MgS4", "space_group": "Fd-3m", "property": "point defect", "of": {"defect": "Li on Mg's site"}, "method": {"name": "DD-RSH-CAM supercell at one k-point, with the atoms held where r²SCAN left them after a search in PBEsol, and corrected for its size", "program": "VASP 6.6.1, with our DFT code for the band gap and the permittivities, and pydefect 0.10.1 for the correction", "known_error": "Four deep acceptors' levels were 0.4 to 1.2 eV deeper than measured."}, "notes": ["VASP then ran DD-RSH-CAM on four of the defect's structures and on the perfect cell, with the atoms held. Those are the states that were stable in r²SCAN or might become so, and the hybrid hasn't tested any other charge. The valence-band top is the perfect cell's highest level, moved by r²SCAN's step from its k-point to the true top, and the gap of 3.5 eV is DD-RSH-CAM's by our DFT code. DD-RSH-CAM's share of exact exchange falls from 100% at short range to 20% at long range, which is the inverse of the crystal's electronic permittivity, and is half way between at 0.4 Å.", "The remaining notes are on the crystal's structure and ground state.", "The gap in r²SCAN is typically 20 to 30% too narrow, by our tests."], "caution": "Some of these results are doubtful; see the notes after them.", "structure": {"origin_choice": 2, "cell": {"a": 11.141}, "sites": [["Y", "16c", 0, 0, 0], ["Mg", "8b", 0.375, 0.375, 0.375], ["S", "32e", 0.2456, 0.2456, 0.2456]], "relaxed_in": "r²SCAN", "starting_structure": "a calculated one from the Materials Project"}, "values": {"host_band_gap_eV": 3.45, "stable_charges": null, "transition_levels": [{"charges": "+3/-1", "above_valence_band_eV": null, "below_conduction_band_eV": null}]}, "ground_state": {"method": "r²SCAN", "program": "our DFT code", "energy_above_hull_meV_per_atom": 11, "magnetic_order": "none"}, "notes_on_the_results": {"notes": ["Charges from +3 to −1 were calculated, in a supercell of 56 atoms whose images lie 11.1 Å apart. There, at one mean-value k-point, away from Γ, VASP relaxed 20 defect structures with PBEsol, and then, with r²SCAN, the best at each charge that the defect held. A relaxation stops, often at its first step in the second functional, once it is predicted to gain under 4 meV more in the first or 8 meV in the second, and that gain is counted. One that runs out of steps may have up to 50 meV left. The size correction (after Kumagai and Oba) uses a static permittivity of 11.8.", "As the Fermi level rises through the gap, the defect's charge seems to go from +3 to −1. (+3/−1) isn't settled: at a charge of 0, the search for a trapped hole found only one that has at most a quarter of its orbital on any one atom, and whose depth this method can't give. Such a carrier can still be a small polaron that one atom shares with its neighbours. By r²SCAN or r²SCAN+rVV10, with the self-interaction taken out, most that we examined had over two thirds of their orbital on seven atoms. Whatever that state's energy, the charges +1 and −1 cross 0.47 eV above the valence-band top and 2.99 eV below the conduction-band bottom, so the acceptor level is at least that deep. The charge of +3 may not be stable at all, since the state at a charge of 0 may lie lower.", "Counting from the valence-band top, the study from r²SCAN's energies, in HSE06's gap of 2.8 eV, has (+3/−1) unsettled at 0.31 eV.", "At a charge of −1, it has 4 S at 2.52 to 2.61 Å, where Mg had 4 S at 2.50 Å. At a charge of +3, it has 6 S at 2.35 to 2.85 Å, where Mg had 4 S at 2.50 Å, and lies 2.0 Å off the site, and one S atom has moved 2.4 Å off its site, and two S have formed a bond of 2.09 Å.", "These further numbers aren't settled. By DD-RSH-CAM's own states, at +3, +2, +1 and −1, (+3/−1) lies 0.79 eV above the valence-band top.", "At a charge of +3 it has moved so far that it is really an interstitial beside a vacancy. This Li has no valence electron left to give once the defect's charge is −1, so at +3 the further holes are on the host's atoms. Only the nearest neighbours are listed, so longer bonds may be left out."]}, "run_times": {"this_property": ["Our DFT code, r²SCAN DFPT permittivity and Born charges with their ground state (14 atoms, 4×4×4 k-mesh, further k-points of its own for the field's response): 12 s on 16 vCPUs (AMD EPYC).", "Our DFT code, RPA@r²SCAN dielectric matrix at one q-point with its ground state (14 atoms, 1 k-point, 1,442 empty bands, 150 eV screening cutoff): 22 s on 16 vCPUs (Intel Xeon).", "Our DFT code, DD-RSH-CAM single point (14 atoms, 3×3×3 k-mesh): 25 s on 16 vCPUs (Intel Xeon).", "Our DFT code, r²SCAN single point (14 atoms, 3×3×3 k-mesh): 5 s on 4 vCPUs (Intel Xeon).", "Our DFT code, HSE06 single point (14 atoms, 3×3×3 k-mesh): 12 s on 16 vCPUs (AMD EPYC).", "Our DFT code, r²SCAN single point with band energies (14 atoms, 4×4×4 k-mesh, bands at 4 k-points): 7 s on 4 vCPUs (Intel Xeon).", "Our DFT code, r²SCAN DFPT Γ-point phonons, permittivity and Born charges with their ground state (14 atoms, 4×4×4 k-mesh, further k-points of its own for the field's response): 35 s on 16 vCPUs (AMD EPYC).", "pydefect, finite-size charge corrections, 28 runs: 2 to 4 s each on 4 vCPUs (AMD EPYC), summing to 79 s.", "Its runs, timed or not, include those on the perfect crystal, and the semilocal search for the defect's structures."]}}